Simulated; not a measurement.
{"material": "Al(111) on Ta₂O₅(111) (B-type pentoxide structure)", "family": "metal films on ceramics with which they would react", "design": {"metal": "Al(111)", "substrate": "Ta2O5(111)"}, "interface": "Al(111) on Ta₂O₅(111) (B-type pentoxide structure)", "metal_structure": "fcc", "model": "A clean film on a clean face, at 0 K. It is strained to a common cell with at least six of its atoms to a layer, and never to a smaller one or a multiple of that, even where the two lattices match, so it usually meets the face at many different sites. The work of adhesion is the work to part them, or twice the metal's surface energy if that is less. The contact angle follows from it by the Young–Dupré equation.", "method": "r²SCAN+rVV10 with PAW at 450 eV, in the DFT code. The learned potential PET-MAD searched for the face's reconstruction and the film's placing, and DFT relaxed the lowest that it found, with the ceramic's lower half held and the film's outer layers rigid. There is no dipole correction. Each material's crystal and surface energy, and an insulator's band edges, were calculated once beforehand, and aren't among this design's timed runs.", "check_against_measurements": {"summary": "This method failed its check. On 45 pairs that would react, changes in the work of adhesion were 1.3 J/m² from those of liquid drops, mostly read at second hand, where 0.45 was allowed and predicting none gives 0.94. Under half of the large changes had the right sign. The drops' works were divided by 0.78, for temperature. A real drop lies on the products of its reaction, while this film lies on the unreacted crystal. The angle was not scored, and the height and any barrier are unchecked.", "properties": {}}, "warnings": ["A barrier below about 1 eV may be no barrier at all, since r²SCAN's Fermi level stops near its own conduction edge, which lies up to 0.8 eV below HSE06's.", "There is no Hubbard U, and no spin unless the metal is a magnet, so electrons that pass to the oxide's cations are poorly described."], "work_of_adhesion_J_per_m2": 0.91, "work_to_part_J_per_m2": 0.91, "work_to_part_before_sides_relax_J_per_m2": 1.69, "work_to_part_by_PET_MAD_J_per_m2": 0.71, "given_back_as_sides_relax_J_per_m2": {"film": 0.11, "ceramic": 0.67}, "contact_angle_degrees": 97, "metal_surface_energy_J_per_m2": 1.03, "ceramic_surface_energy_mean_of_both_faces_J_per_m2": 1.17, "first_layer_above_highest_ceramic_atom_angstrom": 1.76, "first_layer_to_nearest_ceramic_atom": {"Al–O": {"least_angstrom": 1.84, "mean_angstrom": 2.66, "film_atoms": 14, "film_atoms_near_the_least": 5, "near_means_within_angstrom": 0.35}, "Al–Ta": {"least_angstrom": 2.92, "mean_angstrom": 3.44, "film_atoms": 14, "film_atoms_near_the_least": 7, "near_means_within_angstrom": 0.35}}, "in_the_top_angstrom_of_a_cell_of_the_bare_face": "5 O and 2 Ta", "area_angstrom2": 100.1, "film_principal_strains": [0.0685, -0.0287], "angle_as_laid_between_film_shortest_in_plane_bond_and_face_shortest_repeat_degrees": 10.0, "k_mesh": [4, 2, 1], "electron_barrier_with_HSE06_edges_eV": 0.6, "ceramic_HSE06_gap_on_its_mesh_eV": 4.79, "barrier_range_over_the_middle_atoms_eV": 0.44, "barrier_definition": "The bulk's HSE06 conduction edge, lined up on the electrostatic potential at the slab's middle atoms, less the slab's r²SCAN+rVV10 Fermi level. The range is the span of those atoms' line-ups. That span is between single sites of a thin, relaxed slab, and isn't the mean's error. In 173 test designs the innermost atoms alone moved the mean by at most about 0.25 eV.", "bulk_HSE06_and_r2SCAN_edges_seconds_on_16_CPUs": 100, "crystals": ["Ta₂O₅ is indexed in C2/c, with a = 12.782 Å, b = 4.846 Å, c = 5.512 Å, β = 104.2°, as DFT relaxed it. It started from the Crystallography Open Database's entry 1528678, of Nb2O5, which PET-MAD relaxed first."], "structure_relaxed_by_PET_MAD": {"cell_angstrom": [[-0.453, 7.325, 0.0], [-13.669, 0.0, 0.0], [0.0, 0.0, 29.412]], "elements": ["O", "O", "O", "O", "O", "O", "Ta", "Ta", "O", "O", "Ta", "Ta", "O", "O", "O", "O", "Ta", "Ta", "O", "O", "Ta", "Ta", "O", "O", "O", "O", "O", "O", "O", "O", "O", "O", "O", "O", "Ta", "Ta", "O", "O", "Ta", "Ta", "O", "O", "O", "O", "Ta", "Ta", "O", "O", "Ta", "Ta", "O", "O", "O", "O", "O", "O", "O", "O", "O", "O", "O", "O", "Ta", "Ta", "O", "O", "Ta", "Ta", "O", "O", "O", "O", "Ta", "Ta", "O", "O", "Ta", "Ta", "O", "O", "O", "O", "O", "O", "Al", "Al", "Al", "Al", "Al", "Al", "Al", "Al", "Al", "Al", "Al", "Al", "Al", "Al", "Al", "Al", "Al", "Al", "Al", "Al", "Al", "Al", "Al", "Al", "Al", "Al", "Al", "Al", "Al", "Al", "Al", "Al", "Al", "Al", "Al", "Al", "Al", "Al", "Al", "Al", "Al", "Al", "Al", "Al", "Al", "Al", "Al", "Al", "Al", "Al", "Al", "Al", "Al", "Al", "Al", "Al"], "positions_angstrom": [[-4.192, 1.044, 5.5], [-11.027, 1.044, 5.5], [-13.609, 6.979, 5.936], [-6.774, 6.979, 5.936], [-6.248, 2.85, 6.247], [-13.083, 2.85, 6.247], [-4.344, 2.67, 6.421], [-11.179, 2.67, 6.421], [-2.36, 2.781, 6.409], [-9.194, 2.781, 6.409], [-4.764, 6.576, 6.381], [-11.599, 6.576, 6.381], [-4.421, 4.797, 5.952], [-11.256, 4.797, 5.952], [-1.029, 4.953, 7.202], [-7.863, 4.953, 7.202], [-0.874, 3.128, 7.468], [-7.709, 3.128, 7.468], [-2.901, 6.97, 7.013], [-9.735, 6.97, 7.013], [-1.045, 6.835, 7.433], [-7.88, 6.835, 7.433], [-5.647, 6.394, 7.989], [-12.482, 6.394, 7.989], [-4.453, 2.05, 8.139], [-11.288, 2.05, 8.139], [-0.198, 1.28, 8.318], [-7.032, 1.28, 8.318], [-6.246, 3.772, 9.036], [-13.081, 3.772, 9.036], [-1.99, 3.111, 9.109], [-8.824, 3.111, 9.109], [-1.056, 6.126, 9.492], [-7.891, 6.126, 9.492], [-5.827, 5.528, 9.813], [-12.662, 5.528, 9.813], [-3.92, 5.445, 9.83], [-10.754, 5.445, 9.83], [-5.615, 1.891, 9.84], [-12.45, 1.891, 9.84], [-5.28, 0.135, 10.263], [-12.114, 0.135, 10.263], [-2.404, 0.711, 10.404], [-9.238, 0.711, 10.404], [-2.488, 6.267, 10.782], [-9.333, 6.285, 10.776], [-4.207, 2.653, 10.874], [-11.079, 2.75, 10.838], [-2.273, 2.62, 10.826], [-9.185, 2.682, 10.82], [-0.257, 2.059, 11.165], [-7.097, 2.097, 11.22], [-6.166, 5.062, 11.583], [-13.029, 4.973, 11.573], [-1.939, 4.381, 11.695], [-8.732, 4.425, 11.663], [-1.131, 6.825, 12.349], [-7.988, 6.95, 12.36], [-3.709, 6.274, 12.447], [-10.586, 6.187, 12.427], [-2.281, 1.767, 12.952], [-9.24, 1.832, 12.704], [-0.214, 1.229, 13.208], [-7.258, 1.437, 13.148], [-5.426, 1.202, 13.67], [-11.947, 1.171, 13.274], [-0.481, 4.922, 13.153], [-7.315, 5.106, 13.165], [-7.066, 3.307, 13.591], [-0.234, 3.135, 13.642], [-4.082, 3.733, 13.918], [-10.773, 3.51, 14.143], [-3.747, 1.902, 14.154], [-10.408, 1.664, 14.22], [-5.88, 5.789, 14.221], [-12.722, 5.506, 14.208], [-3.956, 5.659, 14.122], [-10.731, 5.456, 14.076], [-1.966, 5.244, 14.561], [-8.814, 5.387, 14.366], [-0.294, 0.579, 14.932], [-8.316, 1.288, 14.824], [-3.599, 7.468, 14.975], [-10.878, 7.13, 15.138], [-10.778, 6.772, 16.955], [-10.099, 11.436, 17.147], [-8.715, 8.779, 16.649], [-13.972, 7.437, 16.624], [-12.745, 4.81, 17.091], [-12.008, 9.478, 17.003], [-16.868, 7.67, 16.782], [-15.523, 5.083, 16.426], [-14.946, 9.987, 17.161], [-19.675, 8.232, 17.193], [-18.438, 5.45, 17.198], [-17.765, 10.274, 16.868], [-21.516, 6.181, 17.198], [-20.823, 10.89, 17.185], [-10.559, 8.324, 19.202], [-9.472, 5.694, 19.39], [-8.762, 10.365, 19.371], [-13.564, 8.796, 19.293], [-12.386, 6.251, 19.351], [-11.725, 10.904, 19.332], [-16.529, 9.319, 19.292], [-15.372, 6.734, 19.174], [-14.68, 11.488, 19.379], [-19.399, 9.862, 19.345], [-18.266, 7.204, 19.343], [-17.092, 4.606, 19.369], [-21.305, 7.784, 19.396], [-20.133, 5.141, 19.402], [-10.362, 9.913, 21.609], [-9.224, 7.297, 21.609], [-8.086, 4.68, 21.609], [-13.324, 10.436, 21.609], [-12.186, 7.82, 21.609], [-11.048, 5.204, 21.609], [-16.285, 10.959, 21.609], [-15.147, 8.343, 21.609], [-14.009, 5.727, 21.609], [-19.247, 11.483, 21.609], [-18.109, 8.866, 21.609], [-16.97, 6.25, 21.609], [-21.07, 9.39, 21.609], [-19.932, 6.773, 21.609], [-10.819, 6.773, 23.912], [-10.134, 11.483, 23.912], [-8.996, 8.866, 23.912], [-13.78, 7.297, 23.912], [-12.642, 4.68, 23.912], [-11.957, 9.39, 23.912], [-16.742, 7.82, 23.912], [-15.604, 5.204, 23.912], [-14.919, 9.913, 23.912], [-19.704, 8.343, 23.912], [-18.565, 5.727, 23.912], [-17.88, 10.436, 23.912], [-21.527, 6.25, 23.912], [-20.842, 10.959, 23.912]]}, "structure_relaxed_by_DFT": {"cell_angstrom": [[-0.453, 7.325, 0.0], [-13.669, 0.0, 0.0], [0.0, 0.0, 29.412]], "elements": ["O", "O", "O", "O", "O", "O", "Ta", "Ta", "O", "O", "Ta", "Ta", "O", "O", "O", "O", "Ta", "Ta", "O", "O", "Ta", "Ta", "O", "O", "O", "O", "O", "O", "O", "O", "O", "O", "O", "O", "Ta", "Ta", "O", "O", "Ta", "Ta", "O", "O", "O", "O", "Ta", "Ta", "O", "O", "Ta", "Ta", "O", "O", "O", "O", "O", "O", "O", "O", "O", "O", "O", "O", "Ta", "Ta", "O", "O", "Ta", "Ta", "O", "O", "O", "O", "Ta", "Ta", "O", "O", "Ta", "Ta", "O", "O", "O", "O", "O", "O", "Al", "Al", "Al", "Al", "Al", "Al", "Al", "Al", "Al", "Al", "Al", "Al", "Al", "Al", "Al", "Al", "Al", "Al", "Al", "Al", "Al", "Al", "Al", "Al", "Al", "Al", "Al", "Al", "Al", "Al", "Al", "Al", "Al", "Al", "Al", "Al", "Al", "Al", "Al", "Al", "Al", "Al", "Al", "Al", "Al", "Al", "Al", "Al", "Al", "Al", "Al", "Al", "Al", "Al", "Al", "Al"], "positions_angstrom": [[-4.192, 1.044, 5.5], [-11.027, 1.044, 5.5], [-13.609, 6.979, 5.936], [-6.774, 6.979, 5.936], [-6.248, 2.85, 6.247], [-13.083, 2.85, 6.247], [-4.344, 2.67, 6.421], [-11.179, 2.67, 6.421], [-2.36, 2.781, 6.409], [-9.194, 2.781, 6.409], [-4.764, 6.576, 6.381], [-11.599, 6.576, 6.381], [-4.421, 4.797, 5.952], [-11.256, 4.797, 5.952], [-1.029, 4.953, 7.202], [-7.863, 4.953, 7.202], [-0.874, 3.128, 7.468], [-7.709, 3.128, 7.468], [-2.901, 6.97, 7.013], [-9.735, 6.97, 7.013], [-1.045, 6.835, 7.433], [-7.88, 6.835, 7.433], [-5.647, 6.394, 7.989], [-12.482, 6.394, 7.989], [-4.453, 2.05, 8.139], [-11.288, 2.05, 8.139], [-0.198, 1.28, 8.318], [-7.032, 1.28, 8.318], [-6.246, 3.772, 9.036], [-13.081, 3.772, 9.036], [-1.99, 3.111, 9.109], [-8.824, 3.111, 9.109], [-1.056, 6.126, 9.492], [-7.891, 6.126, 9.492], [-5.827, 5.528, 9.813], [-12.662, 5.528, 9.813], [-3.92, 5.445, 9.83], [-10.754, 5.445, 9.83], [-5.615, 1.891, 9.84], [-12.45, 1.891, 9.84], [-5.28, 0.135, 10.263], [-12.114, 0.135, 10.263], [-2.404, 0.711, 10.404], [-9.238, 0.711, 10.404], [-2.501, 6.271, 10.822], [-9.342, 6.291, 10.812], [-4.206, 2.656, 10.869], [-11.078, 2.751, 10.824], [-2.27, 2.617, 10.847], [-9.177, 2.683, 10.838], [-0.247, 2.08, 11.121], [-7.086, 2.097, 11.17], [-6.157, 5.058, 11.562], [-13.025, 4.992, 11.556], [-1.93, 4.384, 11.674], [-8.719, 4.419, 11.643], [-1.115, 6.828, 12.322], [-7.98, 6.932, 12.322], [-3.696, 6.32, 12.442], [-10.568, 6.191, 12.425], [-2.234, 1.799, 12.885], [-9.203, 1.867, 12.69], [-0.189, 1.225, 13.201], [-7.259, 1.415, 13.156], [-5.429, 1.173, 13.595], [-11.942, 1.157, 13.235], [-0.482, 4.93, 13.17], [-7.301, 5.094, 13.172], [-7.046, 3.3, 13.582], [-0.198, 3.147, 13.612], [-4.077, 3.739, 13.845], [-10.767, 3.498, 14.113], [-3.742, 1.892, 14.073], [-10.4, 1.62, 14.223], [-5.874, 5.798, 14.2], [-12.723, 5.522, 14.2], [-3.944, 5.639, 14.124], [-10.727, 5.412, 14.079], [-1.951, 5.251, 14.537], [-8.795, 5.395, 14.343], [-0.28, 0.579, 14.906], [-8.285, 1.224, 14.811], [-3.572, 7.509, 14.919], [-10.858, 7.114, 15.107], [-10.776, 6.716, 16.905], [-10.092, 11.409, 16.986], [-8.78, 8.747, 16.661], [-13.916, 7.381, 16.6], [-12.699, 4.687, 16.941], [-11.975, 9.41, 16.91], [-16.847, 7.694, 16.722], [-15.55, 5.098, 16.456], [-15.024, 9.931, 16.994], [-19.68, 8.224, 17.05], [-18.525, 5.504, 17.04], [-17.818, 10.292, 16.788], [-21.476, 6.133, 17.048], [-20.823, 10.857, 17.027], [-10.57, 8.306, 19.107], [-9.474, 5.692, 19.233], [-8.767, 10.359, 19.207], [-13.58, 8.799, 19.144], [-12.434, 6.26, 19.146], [-11.746, 10.913, 19.18], [-16.537, 9.308, 19.177], [-15.388, 6.733, 19.047], [-14.72, 11.482, 19.211], [-19.403, 9.862, 19.206], [-18.26, 7.209, 19.182], [-17.097, 4.609, 19.158], [-21.315, 7.78, 19.234], [-20.145, 5.142, 19.251], [-10.368, 9.917, 21.432], [-9.23, 7.301, 21.432], [-8.092, 4.684, 21.432], [-13.33, 10.44, 21.432], [-12.191, 7.824, 21.432], [-11.053, 5.208, 21.432], [-16.291, 10.963, 21.432], [-15.153, 8.347, 21.432], [-14.015, 5.731, 21.432], [-19.252, 11.487, 21.432], [-18.114, 8.87, 21.432], [-16.976, 6.254, 21.432], [-21.076, 9.394, 21.432], [-19.938, 6.777, 21.432], [-10.825, 6.777, 23.735], [-10.14, 11.487, 23.735], [-9.002, 8.87, 23.735], [-13.786, 7.301, 23.735], [-12.648, 4.684, 23.735], [-11.963, 9.394, 23.735], [-16.748, 7.824, 23.735], [-15.61, 5.208, 23.735], [-14.924, 9.917, 23.735], [-19.709, 8.347, 23.735], [-18.571, 5.731, 23.735], [-17.886, 10.44, 23.735], [-21.533, 6.254, 23.735], [-20.847, 10.963, 23.735]]}, "notes_on_the_results": {"warnings": ["By PET-MAD's energies of known phases, these two would react, by 0.57 eV an atom. This is their contact before any new phase has grown."]}, "run_times": ["search of a film's placings with PET-MAD (140 atoms): 132 s on 16 vCPUs (AMD EPYC).", "r²SCAN+rVV10 relaxation of a slab, 5 runs (56 to 140 atoms): 66 to 921 s each on 16 vCPUs (Intel Xeon).", "r²SCAN+rVV10 levels of a slab (140 atoms): 76 s on 16 vCPUs (Intel Xeon)."]}